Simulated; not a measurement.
{"formula": "BaWO4", "space_group": "I4_1/a", "property": "the optical frequencies, with the atoms that move in each", "method": {"name": "lattice dynamics at Γ, starting from the crystal as relaxed in vdW-DF2", "program": "VASP 6.6.1", "run_in": "vdW-DF2", "as_run": ["VASP calculated the vibrations at Γ from displacements in vdW-DF2, for the relaxed crystal."], "in_general": "The harmonic frequencies at the zone centre of the primitive cell are calculated in the ground state's own method and magnetic order, for a metal or an insulator. They leave out the longitudinal shift, anharmonicity and the rest of the zone, so they can't show that a crystal is stable. Against 15 or more crystals' measurements, r²SCAN's and HSE06's highest frequency was typically 2 or 3% off, more if soft. Our DFT code gives the force constants, or VASP the forces on displaced atoms, from which our own scripts take them. The scripts impose the crystal's symmetry and the acoustic sum rule, and find the modes."}, "notes": ["VASP calculated the vibrations at Γ from displacements in vdW-DF2, for the relaxed crystal."], "values": {"lowest_optical_vibration_at_Γ_in_cm⁻¹": 67, "highest_vibration_at_Γ_without_the_longitudinal_shift_in_cm⁻¹": 876}, "structure": {"origin_choice": 2, "cell": {"a": 5.748, "c": 13.048}, "sites": [["Ba", "4a", 0, 0.25, 0.125], ["W", "4b", 0, 0.25, 0.625], ["O", "16f", 0.1225, 0.0172, 0.7026]], "relaxed_in": "vdW-DF2", "starting_structure": "a calculated one from the Materials Project"}, "notes_on_the_results": {"notes": ["Optical vibrations at Γ in cm⁻¹, each with the element that has the largest share of its kinetic energy: 67 (71% W), 76 (×2, 43% W), 98 (×2, 57% Ba), 100 (×2, 45% O), 108 (63% Ba), 125 (86% Ba), 132 (×2, 63% O), 149 (100% O), 183 (×2, 88% O), 201 (100% O), 258 (90% O), 288 (×2, 88% O), 312 (99% O), 313 (100% O), 330 (96% O), 334 (×2, 93% O), 358 (99% O), 363 (100% O), 753 (×2, 88% O), 760 (89% O), 763 (×2, 88% O), 786 (88% O), 874 (100% O), 876 (100% O). In a polar crystal these are the transverse frequencies.", "Each element's frequency in cm⁻¹, if one of its atoms moved in every primitive cell, all in step, with the other atoms held, as a root mean square over sites and directions: Ba 98, W 287 and O 489. The root mean square of all the frequencies at Γ, with the three acoustic ones as zero, is 418 cm⁻¹."]}, "run_times": {"this_calculation": ["VASP, vdW-DF2 forces in one displaced cell for Γ phonons, 10 runs (12 atoms, 4×4×4 k-mesh): 2.3 to 6.2 min each on 16 vCPUs, summing to 41 min."]}}